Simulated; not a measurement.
{"formula": "K2Y4Sn2S11", "space_group": "P4/ncc", "property": "spin–orbit splittings at the band edges", "method": {"name": "r²SCAN with spin–orbit coupling", "program": "dft", "known_error": "In our tests on 11 semiconductors with no atom heavier than tellurium, r²SCAN's split-off energies were typically 5% under the measured ones (in Carrier and Wei, arXiv:cond-mat/0403409), while its gaps are usually too narrow, and its spin splittings have had only one test against measurement (Sakano et al., arXiv:1205.3005)."}, "notes": ["The bands, and so the gap, were made self-consistent with spin–orbit coupling, with no atom moved.", "The crystal has an inversion, which with time reversal keeps every level twofold, so no band's spins are split.", "The remaining notes are on the crystal's structure and ground state.", "The gap in r²SCAN+rVV10 is typically 20 to 30% too narrow, by our tests."], "values": {"r²SCAN_gap_without_the_coupling_eV": 1.83, "r²SCAN_gap_with_the_coupling_eV": 1.82, "valence_top_at": "Γ", "conduction_bottom_at": "Γ", "valence_spin_splitting_meV": 0, "valence_spin_splitting_coefficient_α_eV_Å": 0, "conduction_spin_splitting_meV": 0, "conduction_spin_splitting_coefficient_α_eV_Å": 0}, "structure": {"origin_choice": 2, "cell": {"a": 8.599, "c": 28.007}, "sites": [["K", "4c", 0.25, 0.25, 0.1261], ["K", "4c", 0.25, 0.25, 0.3038], ["Y", "16g", 0.0514, 0.644, 0.0549], ["Sn", "8e", 0.75, 0.25, 0.1907], ["S", "4c", 0.25, 0.25, 0.4413], ["S", "8f", 0.1015, 0.8985, 0.25], ["S", "16g", 0.0573, 0.6461, 0.9547], ["S", "16g", 0.0727, 0.5878, 0.1487]], "relaxed_in": "r²SCAN+rVV10", "starting_structure": "a calculated one from the Materials Project"}, "ground_state": {"method": "r²SCAN+rVV10", "program": "dft", "energy_above_hull_meV_per_atom": 21, "magnetic_order": "none"}, "notes_on_the_results": {"notes": ["Without the coupling, neither edge is a threefold level that lies clear of the other bands, so no split-off energy is given."]}, "run_times": {"this_property": ["r²SCAN single point, 2 runs (76 atoms): 18 s (9 k-points) and 40 s (18 k-points) on 16 vCPUs (Intel Xeon).", "r²SCAN single point with band energies, 2 runs (76 atoms, 9 k-points): 29 s (bands at 6 k-points) and 30 s (bands at 17 k-points) on 16 vCPUs (Intel Xeon).", "r²SCAN+SOC single point with band energies (76 atoms, 9 k-points, with a search for the band edges over many further k-points): 3.4 min on 16 vCPUs (Intel Xeon).", "Together these used 86 vCPU-minutes."]}}